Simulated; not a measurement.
{"material": "amorphous SiO₂/largely crystalline HfO₂ with an oxide layer of 50% Mg and 50% V, at 3.6×10¹⁴ cations/cm²", "family": "thinner and thicker dipole layers between amorphous silica and largely crystalline hafnia", "design": {"dopant": "V", "codopant": "Mg", "share": 50, "cations": 4}, "added_cations_1e14_per_cm2": {"Mg": 1.81, "V": 1.81}, "method": "Learned potentials made this structure. NEP89 quenched the two films, and PET-MAD relaxed them, and then, with every mass set to 25 u, melted the middle of the stack at 5000 K, held it at 3200 K for 4.5 ps, cooled it to 1400 K in 9 ps and then to 100 K, and relaxed it. r²SCAN at 500 eV (PAW, Γ point, dipole correction) then relaxed it for up to 12 steps, towards 0.12 eV/Å. Atoms tagged 0 stayed where the potentials put them, and those tagged 2 moved as one body. The undoped stacks' and crystalline oxides' values were calculated beforehand in the DFT code, with the same PAW files. A threshold shift is the vacuum step of a blank, which is the same stack with a layer of HfO₂, less this stack's. The blank's layer has as many cations as this one. What HSE06 adds to the blank is taken from a blank with eight. No cell was tested for whether bonds still join the silica to the hafnia.", "check_against_measurements": "At this dose the method failed its check. With La, Al and Y, mean shifts from the blank were 0.165 V off, where predicting no shift gives 0.166, though the three came out in the measured order. From the stack with no layer, which wasn't the check's zero, they were 0.05 V off. The measured values were interpolated or scaled from other doses, and the other elements and quantities are unchecked at this one. Measured with Mg alone, in other stacks: −0.2 V (Ritzenthaler et al., ICICDT 2015) and −0.5 V (Sato et al., VLSI Symposium 2008), both at unknown doses. No measured shift was compared for V.", "limits": "There is no silicon channel, gate metal or fixed charge, and the layer was put at the interface by hand. The potentials have no explicit long-range electrostatics. PET-MAD's energies favour large dipoles more than r²SCAN's do, so it probably exaggerates differences between layers. The slab's free faces can set its gap. The melt's height is fixed by an assumed volume for each oxide, which the added thickness mostly repeats.", "note": "This is one small glass. Its step scatters from glass to glass by 0.6 to 1.2 V, depending on the layer, so only the mean of many is a prediction. A state's shares are as the DFT code divides it among the atoms, and another division would give other shares.", "zero_of_the_shifts": "The blank only adds HfO₂ to HfO₂, which should shift nothing, yet its vacuum step lies 0.21 ± 0.05 V from that of the stack with no layer, for an unknown cause. So the zero of these shifts is unsure by about that much, and those from the blank were mostly more negative than the measured ones. This layer's mean shift is negative from the blank and positive from the stack with no layer, so the calculation doesn't show which way it moves a threshold.", "threshold_shift_of_all_cells_V": {"mean": -0.188, "standard_error": 0.069, "cells": 125, "mean_from_the_stack_with_no_layer": 0.022}, "r2SCAN": {"vacuum_step_hafnia_less_silica_eV": -2.024, "slab_gap_eV": 2.474, "highest_filled_state_shares": {"O": 0.95, "Si": 0.04, "Hf": 0.0, "V": 0.0, "Mg": 0.01}, "lowest_empty_state_shares": {"O": 0.27, "Si": 0.02, "Hf": 0.02, "V": 0.69, "Mg": 0.0}, "threshold_shift_V": 0.13, "largest_force_left_eV_per_angstrom": 0.672, "dopants": {"Mg": {"effective_coordination_number": 4.74, "oxygen_bond_angstrom": 2.034, "share_of_its_oxygens_on_Si": 0.3, "share_of_its_oxygens_on_Hf": 0.8}, "V": {"effective_coordination_number": 3.69, "oxygen_bond_angstrom": 1.696, "share_of_its_oxygens_on_Si": 0.5, "share_of_its_oxygens_on_Hf": 0.25}}, "Si_O_Si_bridges": 41, "oxygens_on_one_Si": 15, "O_O_bonds": 0}, "structure_from_the_learned_potentials": {"cell_angstrom": [10.5, 10.5, 28.0], "elements": "O O O Si O Si O Si O O O Si Si O Si O Si O O Si O O O Si Si O O O Si Si O Si O Si O Si O Si O Si O O Si O Si O O O O Si O O O O O O O O O O Si O Si O Si O O O O O Si O O O O O Hf O Hf Hf Hf Hf O O O O Hf O O Hf O O Hf O O Hf O O Hf O O O Hf O O O O Hf O Hf Hf O O O Hf O Hf O Hf O Hf O O Hf O O O O O O O O O O Hf Hf O Hf O Hf O O Hf O O O O O V Mg O V O Mg O", "tags": "00010110010111000001011011011100011010101001101101001010110000110101000111112111221121212222221222112111212122122211121211122221211211212212211211111111111", "positions_angstrom": [[5.747, 2.725, 7.782], [1.735, 3.892, 5.814], [0.318, 4.396, 7.96], [6.284, 3.037, 9.295], [6.294, 5.914, 7.642], [5.032, 3.518, 11.964], [1.847, 1.245, 14.937], [0.259, 4.372, 6.333], [9.318, 0.576, 5.552], [8.645, 4.144, 15.04], [5.131, 6.697, 5.546], [9.856, 7.526, 10.784], [0.532, 5.051, 9.453], [0.948, 2.029, 12.409], [8.843, 1.992, 6.212], [10.344, 5.91, 5.929], [7.461, 5.685, 8.744], [9.013, 8.357, 6.192], [1.593, 8.544, 7.916], [6.962, 8.039, 10.592], [6.5, 4.325, 5.591], [5.904, 8.94, 9.681], [9.02, 2.954, 11.721], [5.953, 2.95, 6.193], [1.844, 7.81, 9.359], [4.194, 2.348, 12.73], [3.918, 0.04, 8.779], [9.892, 5.98, 10.235], [8.536, 5.731, 15.258], [4.396, 8.98, 9.103], [9.634, 3.344, 5.722], [9.035, 6.769, 6.394], [1.346, 0.962, 8.584], [0.334, 1.612, 15.404], [6.612, 3.347, 12.423], [6.416, 5.857, 6.013], [0.644, 8.336, 10.284], [2.049, 9.017, 6.433], [6.982, 1.854, 10.197], [10.226, 0.905, 8.615], [6.934, 6.476, 10.056], [4.352, 7.884, 7.885], [3.193, 3.701, 6.542], [1.75, 6.166, 9.286], [6.096, 7.222, 15.081], [0.735, 9.336, 5.576], [3.222, 8.341, 10.045], [6.689, 8.309, 12.107], [9.304, 1.963, 7.781], [7.603, 2.217, 11.663], [8.743, 6.346, 7.966], [9.842, 10.011, 7.888], [7.505, 2.662, 16.839], [4.4, 3.028, 5.629], [8.566, 8.372, 10.331], [3.531, 5.275, 7.023], [5.085, 3.551, 10.321], [8.956, 9.052, 14.232], [7.236, 1.981, 5.877], [2.794, 10.474, 6.541], [9.833, 9.723, 6.288], [7.792, 6.409, 5.438], [0.03, 2.456, 11.212], [0.694, 3.74, 10.378], [3.943, 6.858, 6.649], [9.982, 1.25, 10.174], [7.516, 4.09, 9.061], [10.096, 7.49, 12.432], [2.828, 7.73, 5.836], [3.059, 2.506, 7.664], [2.815, 0.906, 7.893], [5.629, 0.355, 17.978], [2.385, 0.244, 18.055], [9.901, 6.592, 15.1], [7.342, 6.419, 14.445], [0.282, 0.476, 16.591], [0.425, 5.537, 22.131], [8.254, 5.651, 16.937], [7.463, 2.187, 14.62], [0.268, 10.369, 18.474], [2.176, 8.202, 21.026], [7.424, 5.538, 22.131], [3.8, 2.794, 16.884], [3.763, 8.562, 16.823], [7.426, 6.79, 20.548], [5.669, 2.73, 18.906], [9.174, 8.201, 21.029], [6.608, 7.814, 16.566], [7.423, 4.066, 20.743], [5.672, 2.95, 21.033], [0.424, 9.316, 20.744], [9.173, 4.39, 22.558], [7.426, 0.286, 22.137], [7.422, 1.54, 20.556], [8.845, 0.086, 18.536], [0.425, 0.285, 22.138], [5.679, 9.638, 22.559], [2.175, 4.388, 22.561], [2.103, 3.982, 17.186], [2.306, 2.941, 18.888], [7.427, 9.319, 20.74], [0.264, 5.024, 17.827], [7.19, 6.858, 18.357], [5.679, 8.636, 14.468], [5.67, 1.582, 22.51], [9.156, 7.599, 18.869], [2.173, 6.83, 22.499], [0.524, 6.94, 18.417], [5.674, 6.833, 22.501], [3.923, 5.538, 22.129], [3.786, 2.209, 14.654], [3.921, 4.065, 20.741], [9.172, 9.637, 22.562], [9.176, 1.58, 22.51], [2.184, 9.839, 16.103], [2.847, 4.099, 14.974], [5.551, 9.736, 16.246], [2.172, 1.578, 22.512], [7.378, 1.434, 18.478], [5.672, 4.392, 22.555], [3.9, 1.531, 18.476], [5.715, 8.099, 18.947], [2.559, 6.538, 13.783], [2.172, 2.948, 21.036], [0.424, 6.789, 20.546], [3.925, 6.79, 20.546], [2.177, 9.636, 22.557], [0.464, 3.021, 16.297], [9.177, 6.831, 22.503], [8.99, 2.873, 18.883], [2.24, 7.849, 19.044], [0.424, 1.538, 20.554], [2.69, 5.809, 17.497], [0.642, 8.704, 17.405], [9.172, 2.95, 21.035], [4.0, 7.11, 18.274], [3.922, 1.539, 20.554], [5.677, 8.202, 21.027], [6.87, 0.402, 15.321], [3.927, 0.285, 22.137], [3.929, 9.318, 20.743], [9.423, 1.651, 14.716], [9.249, 3.793, 17.151], [0.424, 4.065, 20.744], [4.882, 6.145, 15.2], [5.606, 5.627, 18.023], [4.39, 4.907, 12.582], [5.608, 2.99, 15.072], [10.22, 8.054, 14.066], [7.148, 9.636, 13.379], [1.156, 8.861, 14.649], [3.643, 5.445, 14.09], [7.448, 1.052, 12.801], [5.647, 3.787, 17.055], [3.997, 0.295, 15.51]]}, "structure_after_r2SCAN": {"cell_angstrom": [10.5, 10.5, 28.0], "elements": "O O O Si O Si O Si O O O Si Si O Si O Si O O Si O O O Si Si O O O Si Si O Si O Si O Si O Si O Si O O Si O Si O O O O Si O O O O O O O O O O Si O Si O Si O O O O O Si O O O O O Hf O Hf Hf Hf Hf O O O O Hf O O Hf O O Hf O O Hf O O Hf O O O Hf O O O O Hf O Hf Hf O O O Hf O Hf O Hf O Hf O O Hf O O O O O O O O O O Hf Hf O Hf O Hf O O Hf O O O O O V Mg O V O Mg O", "tags": "00010110010111000001011011011100011010101001101101001010110000110101000111112111221121212222221222112111212122122211121211122221211211212212211211111111111", "positions_angstrom": [[5.747, 2.725, 7.782], [1.735, 3.892, 5.814], [0.318, 4.396, 7.96], [6.259, 3.074, 9.228], [6.294, 5.914, 7.642], [4.833, 3.531, 11.743], [1.638, 1.173, 14.39], [0.259, 4.372, 6.333], [9.318, 0.576, 5.552], [8.317, 4.24, 14.478], [5.131, 6.697, 5.546], [9.784, 7.524, 10.696], [0.525, 5.044, 9.457], [0.281, 2.312, 12.764], [8.843, 1.992, 6.212], [10.344, 5.91, 5.929], [7.461, 5.685, 8.744], [9.013, 8.357, 6.192], [1.593, 8.544, 7.916], [6.966, 8.055, 10.5], [6.5, 4.325, 5.591], [5.897, 8.953, 9.625], [8.749, 3.08, 11.431], [5.953, 2.95, 6.193], [1.836, 7.802, 9.363], [3.907, 2.37, 12.38], [3.918, 0.04, 8.779], [9.862, 5.96, 10.194], [8.11, 5.77, 14.897], [4.382, 8.982, 9.089], [9.634, 3.344, 5.722], [9.035, 6.769, 6.394], [1.346, 0.962, 8.584], [0.131, 1.901, 14.442], [6.385, 3.232, 12.267], [6.416, 5.857, 6.013], [0.628, 8.302, 10.296], [2.049, 9.017, 6.433], [6.851, 1.786, 10.024], [10.226, 0.905, 8.615], [6.924, 6.468, 10.048], [4.352, 7.884, 7.885], [3.193, 3.701, 6.542], [1.747, 6.15, 9.304], [5.729, 7.324, 14.578], [0.735, 9.336, 5.576], [3.213, 8.341, 10.04], [6.733, 8.322, 12.013], [9.304, 1.963, 7.781], [7.431, 2.18, 11.472], [8.743, 6.346, 7.966], [9.842, 10.011, 7.888], [7.111, 2.758, 16.371], [4.4, 3.028, 5.629], [8.545, 8.382, 10.13], [3.531, 5.275, 7.023], [5.005, 3.599, 10.13], [8.728, 9.228, 14.092], [7.236, 1.981, 5.877], [2.794, 10.474, 6.541], [9.833, 9.723, 6.288], [7.792, 6.409, 5.438], [-0.216, 2.576, 11.229], [0.661, 3.746, 10.468], [3.943, 6.858, 6.649], [10.051, 1.271, 10.225], [7.516, 4.09, 9.061], [9.795, 7.479, 12.341], [2.828, 7.73, 5.836], [3.059, 2.506, 7.664], [2.815, 0.906, 7.893], [5.285, 0.337, 17.683], [2.047, 0.208, 17.759], [9.458, 6.72, 15.03], [6.971, 6.464, 14.008], [0.136, 0.881, 16.157], [0.019, 5.54, 21.545], [7.744, 5.475, 16.512], [7.059, 2.246, 14.285], [-0.166, 10.689, 17.94], [1.77, 8.205, 20.44], [7.018, 5.541, 21.545], [3.427, 2.968, 16.406], [3.4, 8.616, 16.348], [7.02, 6.794, 19.961], [5.283, 2.774, 18.355], [8.768, 8.204, 20.443], [6.306, 7.826, 16.068], [7.017, 4.069, 20.157], [5.266, 2.954, 20.447], [0.018, 9.32, 20.157], [8.767, 4.393, 21.972], [7.02, 0.289, 21.551], [7.016, 1.543, 19.969], [8.384, 0.026, 17.916], [0.019, 0.288, 21.551], [5.273, 9.642, 21.972], [1.768, 4.391, 21.975], [1.709, 4.089, 16.655], [1.877, 2.958, 18.322], [7.021, 9.322, 20.154], [-0.168, 4.997, 17.29], [6.793, 6.821, 17.83], [5.283, 8.775, 14.076], [5.263, 1.586, 21.924], [8.727, 7.572, 18.278], [1.767, 6.834, 21.913], [0.084, 7.017, 17.754], [5.268, 6.836, 21.915], [3.517, 5.541, 21.543], [3.488, 2.276, 14.342], [3.515, 4.068, 20.155], [8.766, 9.64, 21.975], [8.77, 1.584, 21.924], [1.8, 9.998, 15.773], [2.547, 4.158, 14.407], [5.181, 9.701, 16.007], [1.766, 1.581, 21.926], [7.019, 1.443, 17.922], [5.266, 4.395, 21.969], [3.526, 1.551, 17.886], [5.31, 8.131, 18.35], [2.207, 6.538, 13.119], [1.766, 2.951, 20.45], [0.018, 6.793, 19.96], [3.519, 6.794, 19.96], [1.771, 9.639, 21.97], [0.311, 3.286, 15.41], [8.771, 6.834, 21.917], [8.758, 2.747, 18.266], [1.8, 7.803, 18.466], [0.018, 1.541, 19.968], [2.221, 5.951, 16.79], [0.2, 8.936, 16.962], [8.766, 2.953, 20.449], [3.568, 7.111, 17.735], [3.515, 1.542, 19.968], [5.271, 8.205, 20.441], [6.43, 0.458, 15.003], [3.521, 0.288, 21.55], [3.523, 9.321, 20.157], [9.005, 1.822, 14.621], [9.012, 3.636, 16.463], [0.018, 4.068, 20.158], [4.472, 6.305, 14.723], [5.133, 5.659, 17.535], [4.237, 4.97, 12.224], [5.263, 3.137, 14.68], [9.9, 8.119, 13.944], [6.915, 9.72, 13.256], [0.902, 8.824, 14.338], [3.309, 5.529, 13.604], [7.395, 0.994, 12.547], [5.322, 3.88, 16.628], [3.684, 0.519, 15.509]]}, "run_times": ["melt and quench of 2 cells with the learned potential PET-MAD, 64 runs (155 atoms): 1,816 to 5,618 s each on 4 vCPUs (AMD EPYC, Intel Xeon).", "r²SCAN relaxation, 128 runs (155 atoms): 90 to 798 s each on 16 vCPUs (AMD EPYC, Intel Xeon).", "HSE06 single point, 4 runs (155 atoms): 434 to 780 s each on 16 vCPUs (AMD EPYC)."]}